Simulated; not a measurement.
{"formula": "Na2BiAsTe4", "space_group": "P2/m", "property": "effective masses", "method": {"name": "r²SCAN+rVV10 without spin–orbit coupling or phonons, as the bare bands' conductivity masses, averaged over each edge's carriers at 300 K", "program": "The DFT code and BoltzTraP2 26.3.1", "known_error": "Without spin–orbit coupling, masses in compounds of Tl, Pb, Bi, Po or At can be far off, and in our tests on two lead chalcogenides were about four times the measured ones or more."}, "notes": ["A carrier's mass is the harmonic mean over directions.", "The distance to the next band is the least at one k-point, among the states within 0.1 eV of the edge.", "Spin–orbit coupling on its heavy atoms can change the masses markedly.", "Coordinates of k are in the reciprocal axes of the conventional cell.", "The remaining notes are on the crystal's structure and ground state.", "Without spin–orbit coupling, the gap in r²SCAN+rVV10 of a compound of Pb, Bi or Po can be far wider than the real one, as it is in PbTe and Bi₂Te₃.", "With spin–orbit coupling a gap in r²SCAN+rVV10 is usually too narrow, so it needn't be nearer the real one than the gap without."], "structure": {"cell": {"a": 7.52, "b": 4.314, "c": 7.888, "beta": 108.33}, "sites": [["Na", "1a", 0, 0, 0], ["Na", "1e", 0.5, 0.5, 0], ["Bi", "1f", 0, 0.5, 0.5], ["As", "1g", 0.5, 0, 0.5], ["Te", "2m", 0.2628, 0, 0.7333], ["Te", "2n", 0.2768, 0.5, 0.2778]], "relaxed_in": "r²SCAN+rVV10", "starting_structure": "a calculated one from the Alexandria database"}, "values": {"electron_mass_mₑ": 0.16, "electron_masses_by_direction_mₑ": {"along b": 0.1, "along a": 0.15, "normal to the ab plane": 0.58}, "electron_density_of_states_mass_mₑ": 0.19, "effective_density_of_conduction_states_at_300_K_per_cm3": 2.1e+18, "conduction_bottom_at": "zone-boundary point k = (0, 0, 0.5)", "distance_to_the_next_conduction_band_eV": 0.7, "hole_mass_mₑ": 0.81, "hole_masses_by_direction_mₑ": {"along b": 0.44, "at 5° from a": 0.96, "at 5° from the normal to the ab plane": 2.4}, "hole_density_of_states_mass_mₑ": 3.7, "effective_density_of_valence_states_at_300_K_per_cm3": 1.8e+20, "valence_top_at": "near k = (0.5, 0.12, 0)", "distance_to_the_next_valence_band_eV": 0.17}, "ground_state": {"method": "r²SCAN+rVV10", "program": "dft", "energy_above_hull_meV_per_atom": 38, "magnetic_order": "none"}, "run_times": {"this_property": ["r²SCAN+rVV10 single point with band energies, 5 runs (8 atoms, 36 k-points): from 7 s (bands at 72 k-points) to 17 s (bands at 320 k-points) on 16 vCPUs (Intel Xeon), summing to 67 s.", "r²SCAN+rVV10 single point with band energies (8 atoms, 36 k-points, bands at 1 k-point): 7 s on 4 vCPUs (Intel Xeon).", "BoltzTraP2, band interpolation and Boltzmann transport (8 atoms, 4 bands, 585 irreducible k-points): 6 s on 4 vCPUs (AMD EPYC).", "Together these used 19 vCPU-minutes."]}}